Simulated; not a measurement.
{"material": "amorphous Si₅₀Ca₂₇B₁₄Y₉ oxynitride with 39% N", "nominal_atomic_percent": {"B": 5.95, "Ca": 11.48, "N": 22.41, "O": 35.06, "Si": 21.26, "Y": 3.83}, "how_its_cells_were_made": "The learned potential PET-MAD-S 1.6 cooled 6 melts of about 99 atoms (starting temperature 3700 to 4500 K) at 100 to 120 K/ps, with its pressure corrected to DFT's, to 45% of their starting temperature, and then to 300 K in a few ps. VASP, in r²SCAN+rVV10 without spin, then relaxed each glass's atoms and volume at 0 K. Springs kept the hot anions from pairing. So fast a quench leaves more disorder than a real glass has, and the composition may really crystallise or unmix.", "caution": "Some of these results are doubtful; see the notes after them.", "cell": "Number 5 of 6. One cell's values scatter about the glass's.", "atoms_in_the_cell": {"B": 6, "Ca": 12, "N": 22, "O": 34, "Si": 20, "Y": 4}, "structure": {"method": "A learned potential's quench, last relaxed in r²SCAN+rVV10 by our DFT code.", "cubic_cell_side_angstrom": 10.796, "positions_angstrom": {"B": [[0.11, 1.51, 2.81], [10.67, 6.16, 4.77], [8.35, 0.45, 8.94], [5.92, 5.49, 9.62], [10.2, 3.88, 2.89], [6.82, 7.48, 0.38]], "Ca": [[1.32, 4.21, 0.85], [10.06, 2.92, 6.27], [1.7, 5.32, 7.42], [4.59, 0.57, 7.54], [6.84, 3.14, 7.75], [3.84, 2.97, 5.19], [4.57, 9.45, 0.38], [9.31, 2.35, 0.06], [8.04, 5.05, 1.42], [2.16, 5.66, 3.6], [5.19, 2.44, 1.2], [9.18, 10.28, 6.18]], "N": [[1.34, 0.88, 2.93], [2.77, 9.78, 7.5], [7.03, 5.35, 3.71], [9.63, 1.07, 3.3], [6.58, 10.36, 6.29], [3.02, 6.04, 0.99], [7.92, 10.33, 1.8], [3.02, 0.08, 9.98], [9.12, 3.55, 3.87], [7.94, 1.65, 9.17], [10.23, 8.14, 6.87], [9.21, 10.15, 8.83], [0.33, 0.69, 7.23], [9.45, 7.31, 9.4], [6.94, 1.2, 3.77], [0.57, 7.35, 4.36], [4.42, 8.69, 5.27], [0.67, 9.43, 9.23], [4.73, 4.63, 9.91], [5.99, 6.35, 0.03], [0.44, 1.32, 10.1], [2.24, 7.32, 6.59]], "O": [[0.46, 5.06, 5.36], [2.67, 2.17, 0.95], [3.57, 4.08, 7.4], [7.04, 7.69, 5.92], [2.78, 1.17, 6.02], [8.97, 9.34, 4.17], [6.02, 9.44, 3.38], [5.45, 0.33, 1.41], [1.11, 7.9, 1.11], [4.06, 1.86, 3.16], [5.69, 2.09, 6.09], [4.24, 5.1, 4.43], [4.97, 8.37, 7.57], [1.23, 9.69, 5.37], [5.0, 2.28, 8.87], [10.69, 2.79, 2.11], [7.74, 2.74, 1.72], [5.16, 4.72, 1.93], [8.28, 1.61, 6.05], [6.82, 5.39, 8.62], [2.49, 2.94, 9.47], [3.5, 8.96, 2.55], [7.83, 7.3, 1.38], [10.21, 5.09, 8.09], [2.14, 3.55, 3.07], [10.57, 5.1, 2.54], [9.74, 4.72, 10.67], [1.11, 6.07, 9.88], [6.73, 8.67, 10.6], [10.31, 9.63, 1.93], [9.21, 6.2, 4.76], [5.29, 7.13, 3.13], [2.93, 8.13, 9.9], [8.09, 4.45, 6.23]], "Si": [[9.19, 10.29, 2.88], [2.36, 9.55, 9.17], [6.51, 0.01, 2.55], [10.21, 8.55, 8.49], [10.26, 5.79, 9.57], [4.63, 8.59, 3.61], [5.38, 5.48, 3.43], [6.82, 1.07, 5.53], [5.91, 8.83, 6.25], [3.93, 3.47, 8.85], [1.75, 0.06, 6.51], [2.56, 2.03, 2.65], [0.05, 0.25, 8.86], [4.54, 5.52, 0.59], [8.26, 4.8, 4.66], [0.87, 8.08, 5.88], [2.13, 1.49, 10.3], [8.26, 2.15, 3.17], [2.04, 7.1, 0.11], [3.5, 8.4, 6.72]], "Y": [[8.4, 6.41, 7.28], [7.64, 7.69, 3.69], [1.33, 9.2, 2.95], [8.98, 9.01, 0.3]]}}, "density": {"method": "The volume that VASP's r²SCAN+rVV10 gave after the learned potential's quench.", "known_error": "It was 4% from the measured density (root mean square) in 45 oxide glasses and dense films.", "g_per_cm3": 3.06}, "thermal_conductivity": {"method": "Calculated by the harmonic theory of Allen and Feldman, in r²SCAN+rVV10 without spin, by our plane-wave PAW DFT code. That relaxed the cell's atoms again at its volume, to 0.003 eV/Å, and found its force constants by perturbation theory, at 500 eV and Γ. They were interpolated to 4×4×4 wavevectors, with the long-ranged forces of the Born charges. A mode's diffusivity sums its couplings to the others by the heat flux, and we gave that sum's delta function a Gaussian's standard deviation of 1.4 meV, which is four spacings of the lower half of the modes. The modes have Bose–Einstein statistics, and the structure is frozen at every temperature. Anharmonicity, the long free paths of sound waves, any electrons' heat and a film's interfaces are left out.", "known_error": "It usually reads low, and it failed its check on films. For about 55 bulk oxide glasses at room temperature, it gave a median 0.8 of the measured value, and 0.65 to 1.1 for eight in ten. About a quarter of those were measured as diffusivities, which we multiplied by our own heat capacities. For 19 oxide and nitride films the median was 0.8 too, but that range was 0.5 to 1.6, and it predicted the changes between one laboratory's films no better than assuming none. In–Zn and In–Ga–Zn oxides read 0.45 to 0.75, and no oxide of Hf or Zr could be checked. Other temperatures are nearly unchecked, and the cold values can be much lower still, as Si₃N₄'s was at 100 K.", "at_300_k_w_per_m_k": 0.801, "along_x_y_and_z_at_300_k_w_per_m_k": [0.821, 0.863, 0.718], "by_temperature_w_per_m_k": {"100 K": 0.42, "150 K": 0.575, "200 K": 0.678, "250 K": 0.749, "300 K": 0.801, "400 K": 0.869, "500 K": 0.909, "600 K": 0.935}}, "dielectric_response": {"method": "Perturbation theory in r²SCAN+rVV10 by our DFT code, on a shifted 2×2×2 mesh, with the ions' part from the harmonic modes at Γ. One soft mode can dominate that part in a cell.", "known_error": "These weren't themselves checked against measurements. In 356 oxide cells both constants were a median 2% above those of a method in VASP, whose static constant erred by about 25% against measured oxides. That one was 1.6 to 1.8 times too high for five of nine films with much La or Zr, and only 0.4 to 0.6 of the four highest measured constants, those of Nb₂O₅, SrTa₂O₆, LaLuO₃ and a bismuth borate.", "electronic_dielectric_constant": 3.27, "static_dielectric_constant": 11.8, "mean_born_charges_e": {"B": 1.87, "Ca": 2.42, "N": -2.23, "O": -1.96, "Si": 3.03, "Y": 3.69}}, "notes_on_the_results": {"caution": ["In this cell, as last relaxed in r²SCAN+rVV10 by our DFT code, boron has only two neighbours within 2 Å at 1 of 6 sites. The learned potential's fast quench often leaves such atoms, which a real glass needn't have. In r²SCAN+rVV10, cells with them typically have a harmonic mode at 1,800 to 2,100 cm⁻¹, which cells without them lack."]}, "run_times": ["r²SCAN+rVV10 relaxation, perturbation theory with a field and Allen–Feldman sums in our DFT code (98 atoms): 403 s on 16 vCPUs (AMD EPYC)."]}